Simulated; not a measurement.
{"formula": "NaAg2PtBr8", "space_group": "P2/m", "property": "electric field gradients and quadrupole couplings", "method": {"name": "r²SCAN+rVV10", "program": "dft", "known_error": "In our tests on 74 crystals, 83 quadrupole couplings of various elements lay typically 10% from the measured ones, and within 25% four times in five, though small ones can be far off."}, "notes": ["The gradients are for atoms at rest. Vzz is the tensor's principal value of largest size. A coupling is the size of eQVzz/h, for the isotope's tabulated quadrupole moment Q (Stone, IAEA, INDC(NDS)-0833, 2021). A site's number counts its element's sites in the structure's order.", "Spin–orbit coupling is left out, which can move the gradients at and beside Pt. In our tests it moved some heavy elements' by next to nothing, and Bi's in Bi₂Se₃ by over half."], "caution": "Some of these results are doubtful; see the notes after them.", "values": {"sites": {"Na": {"Vzz_1e21_V_per_m2": 0.43, "asymmetry": 0.76, "isotope": "23Na", "quadrupole_coupling_size_MHz": 1.08, "highest_NQR_line_MHz": 0.589}, "Ag": {"Vzz_1e21_V_per_m2": -2.97, "asymmetry": 0.14}, "Pt": {"Vzz_1e21_V_per_m2": null}, "Br1": {"Vzz_1e21_V_per_m2": 29.1, "asymmetry": 0.53, "Vzz_axis": "at 43° to its shortest bond (to Ag)", "isotope": "79Br", "quadrupole_coupling_size_MHz": 217, "highest_NQR_line_MHz": 114}, "Br2": {"Vzz_1e21_V_per_m2": 47.2, "asymmetry": 0.3, "Vzz_axis": "towards a neighbouring Pt", "isotope": "79Br", "quadrupole_coupling_size_MHz": 353, "highest_NQR_line_MHz": 179}, "Br3": {"Vzz_1e21_V_per_m2": 54.4, "asymmetry": 0.14, "Vzz_axis": "towards a neighbouring Pt", "isotope": "79Br", "quadrupole_coupling_size_MHz": 406, "highest_NQR_line_MHz": 204}}}, "structure": {"cell": {"a": 6.798, "b": 7.989, "c": 6.463, "beta": 113.44}, "sites": [["Na", "1a", 0, 0, 0], ["Ag", "2j", 0.5, 0.2274, 0], ["Pt", "1b", 0, 0.5, 0], ["Br", "2m", 0.2469, 0, 0.7183], ["Br", "2n", 0.2258, 0.5, 0.7784], ["Br", "4o", 0.2355, 0.2847, 0.2579]], "relaxed_in": "r²SCAN+rVV10", "starting_structure": "a calculated one from the Alexandria database"}, "ground_state": {"method": "r²SCAN+rVV10", "program": "dft", "energy_above_hull_meV_per_atom": 21, "magnetic_order": "none"}, "notes_on_the_results": {"notes": ["In 10²¹ V/m², Vzz comes out as +2.41 (asymmetry 0.22) at Pt. That isn't given as a value, since it's what is left of large parts that cancel, on which our codes have disagreed.", "By Löwdin's projections, Br1's p orbital along the axis of Vzz holds 1.65 electrons, and the two across it 1.90 each on average; Br2's p orbital along the axis of Vzz holds 1.49 electrons, and the two across it 1.88 each on average; Br3's p orbital along the axis of Vzz holds 1.48 electrons, and the two across it 1.93 each on average. These counts move charge from anions to cations, so they compare only between sites with like neighbours, and to about 0.03 electron. In our tests such counts followed large changes of a gradient, but not always those of about 10%.", "At Na and Ag, a coarser mesh of k-points may change the gradient by up to a quarter, or by 0.04 × 10²¹ V/m² where it is small.", "The remaining notes are on the crystal's structure and ground state.", "The ground state's Fermi level lies about 0.3 eV below a gap of about 0.8 eV, with 1 hole between them for every 12 atoms.", "In our runs, under 1% of the halogen-rich crystals that began from a measured structure were metals without moments. So the real crystal may distort, split its valences or take moments, and have a gap, though HSE06 seldom opened one in such a metal's own structure."]}, "run_times": {"this_property": ["r²SCAN+rVV10 single point with electric field gradients, 2 runs (12 atoms): 24 s (280 k-points) and 31 s (560 k-points) on 16 vCPUs (Intel Xeon).", "r²SCAN+rVV10 single point (12 atoms, 280 k-points): 22 s on 16 vCPUs (Intel Xeon).", "Together these used 21 vCPU-minutes."]}}